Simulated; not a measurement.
{"property": "hyperfine couplings of a paramagnetic defect, as ESR and ENDOR would see them", "host": "cubic BN", "formula": "BN", "defect": "a vacancy of B next to an interstitial H", "symbol": "v_B–H_i", "charge": 1, "spin_S": "3/2", "method": "Every coupling is calculated by DFT, and not measured, in the plane-wave PAW program VASP 6.6.1 (a patched build), with the tensors as in Szász, Hornos, Marsman and Gali (Phys. Rev. B 88, 075202). Each is under its method's name: the screened hybrid HSE06; DD-PBE0, an unscreened hybrid with a share of 1/ε∞ = 0.224 of exact exchange (with ε∞ from r²SCAN in our DFT code); the meta-GGA r²SCAN; or the GGA PBEsol. With less exact exchange a trapped carrier tends to spread further. The cell has 216 sites, on r²SCAN's lattice from our DFT code, with the Γ point alone, a cutoff of 400 eV and the PAW files B, H and N. The starting structure and the spin came from an earlier search over sites, shapes and spins, in r²SCAN and HSE06 in our DFT code. HSE06 relaxed it at that spin, aiming at forces under 0.05 eV/Å. Each method was then made self-consistent at that one structure and spin, from HSE06's orbitals. The contact term includes VASP's perturbative term for the core's polarisation at B and N, which VASP finds with a GGA's potential in every method. No zero-field splitting is given, since this method can't give one for spins on heavier atoms or on separate anions. The calculation is scalar-relativistic, with no spin–orbit coupling, and so has no g shift and no orbital term. It has no vibrations either. Nuclear spins, moments and abundances are from EasySpin's table, after Stone (IAEA INDC(NDS)-0658 and 0650).", "lab_check": "For nuclei other than transition-metal guests' own, the method passed its check against 73 measured couplings of 45 centres: HSE06's median error in a coupling's size was 7%, with 65 within 30%. DD-PBE0's was 7%, r²SCAN's 10% and PBEsol's 19%. HSE06's median error in 16 measured quadrupole couplings' sizes was 8%, and 58 of 71 centres had the point group of their source's model. Signs weren't checked, and many of the measured values were read from abstracts or from others' tables. Another 8 measured centres have no finished calculation.", "known_error": "In tests in HSE06 on a few centres, the largest coupling of the atom with the most spin changed by up to 7% in a cell twice as large (5 centres, in SiC, AlN, Si₃N₄ and HfO₂), by up to 3% with a higher cutoff and finer grids (9 centres), and by under 1% when relaxed further (10). In the first two of those tests, weaker couplings changed by up to 11% and 6%. All of those were at the Γ point. For five more centres in smaller cells of InGaZnO₄, In₂O₃ and ZnO, three of them at a mean-value point, the higher cutoff and finer grids changed none by over 4%. In narrower gaps the spin reaches further, and the errors are larger: for Se⁺ in Si, in PBEsol, 512 sites on a mesh changed the nearest Si's coupling by about 20%, and a weaker one by over a factor of two. Each PAW file was tested on a few small radicals or free ions, against all-electron X2C in PySCF in the same functional, with the coupling's operator by our own code. Each isotope below has VASP's error in a for the worst test with s-like spin, and for the worst with pure p or d spin, whose a comes from polarisation alone, where there was such a test. Those errors are percentages of the all-electron HSE06 value, and a positive one lies on the side away from zero. With p or d spin, much of r²SCAN's and PBEsol's difference from HSE06 in a is this error in the core's treatment, so b and the atoms' spins compare the functionals more fairly. The field gradients weren't tested in that way. Quadrupole couplings of B, Zn, Ga, Ge and In may be somewhat off. Searching 61 defects again, with three times the random moves, found a lower state at 7 of their 183 stable charges (4%).", "definitions": "Couplings are for H = S·A·I, with the state's whole spin S, and include the sign of the isotope's magnetic moment. The isotropic part a is the contact term. The axial part b is half of the dipolar principal value of largest size, so an axial tensor has a + 2b along its axis and a − b across it. At g = 2, 28.0 MHz splits a line by 1 mT. Vzz is the electric field gradient's principal value of largest size, and η is |Vxx − Vyy|/|Vzz|. In the methods other than HSE06, b and Vzz are from the principal values whose axes lie nearest to HSE06's. An atom's spin is the net spin, in electrons, of all the space that is nearer to it than to any other atom, so a vacancy's is shared among its neighbours. The parts by angular momentum are those within its PAW sphere, which misses much of a diffuse orbital and can take in some of a neighbour's. Places are in Å from the defect's middle. They and the axes are in the Cartesian frame of the primitive cell below. A small v is a vacancy.", "notes": ["The search's lowest state has opposed spins, whose couplings one determinant can't give, so the state with those spins parallel is given by our choice.", "Another state, with Sz = 1/2, was relaxed too, and in HSE06 lies 0.12 eV below this one, so this isn't HSE06's ground state. That one has opposed spins, and so is a mixture of spin states, whose own energies usually lie further apart.", "In PBEsol a level is partly filled, or a filled one lies above an empty one, so there the state isn't a gapped ground state at this spin."], "structure_in_HSE06": {"in_words": "One H lies between the sites, with 1 N at 1.03 Å. A 4-fold site of B is empty, 0.61 Å from the H.", "atoms_as_element_x_y_z_spin": ["H 0.18 -0.18 -0.18 0.08", "N 0.77 -0.77 -0.77 0.07", "N -1.19 -0.84 1.19 0.69", "N 0.84 1.19 1.19 0.69", "N -1.19 1.19 -0.84 0.69", "B 1.65 0.18 -1.65 0.00", "B -0.18 -1.65 -1.65 0.00", "B 1.65 -1.65 0.18 0.00"]}, "spin_on_all_atoms_by_element": {"HSE06": {"B": -0.04, "H": 0.08, "N": 2.95}, "DD-PBE0": {"B": -0.03, "H": 0.08, "N": 2.94}, "r²SCAN": {"B": -0.07, "H": 0.06, "N": 3.0}, "PBEsol": {"B": 0.09, "H": 0.05, "N": 2.86}}, "isotopes": {"¹H": {"I": "1/2", "γ/2π_MHz/T": 42.577, "natural_abundance_percent": 99.9885, "tests_on_radicals": {"with s-like spin": {"all_electron_a_in_HSE06_MHz": 1440, "VASP's_error_percent": {"HSE06": 0, "r²SCAN": 1, "PBEsol": 0}}}}, "¹⁴N": {"I": "1", "γ/2π_MHz/T": 3.078, "Q_barn": 0.02044, "natural_abundance_percent": 99.632, "tests_on_radicals": {"with s-like spin": {"all_electron_a_in_HSE06_MHz": 127, "VASP's_error_percent": {"HSE06": 2, "r²SCAN": 13, "PBEsol": 5}}, "with pure p spin": {"all_electron_a_in_HSE06_MHz": 26.2, "VASP's_error_percent": {"HSE06": 6, "r²SCAN": 67, "PBEsol": 22}}, "VASP's_error_in_b_in_HSE06_percent": 3}}, "¹¹B": {"I": "3/2", "γ/2π_MHz/T": 13.663, "Q_barn": 0.04059, "natural_abundance_percent": 80.1, "tests_on_radicals": {"with s-like spin": {"all_electron_a_in_HSE06_MHz": 375, "VASP's_error_percent": {"HSE06": 1, "r²SCAN": 2, "PBEsol": 4}}, "with pure p spin": {"all_electron_a_in_HSE06_MHz": -22.0, "VASP's_error_percent": {"HSE06": 99, "r²SCAN": -81, "PBEsol": 5}}, "VASP's_error_in_b_in_HSE06_percent": 2}}}, "about_the_shells": "No symmetry was imposed on the runs. The approximate point group has those of the crystal's operations that keep the nearby atoms within 0.07 Å (0.2 Å in a flexible network, if its bonds match), and the main spins and their couplings within 15%, in HSE06 or on a mesh if one was run. Spins and tensors are averaged over it, since the supercell and its k-point often have less symmetry than the defect. Where they split like nuclei by more than that, the group found is too low. A shell is the nuclei of one element that lie about as far from the defect's middle and whose principal values match within about 5% of the largest, by symmetry or by chance. Its values are their mean, and its place, neighbours and axis are those of one of them. Only the defect's own atoms, those with the most spin and the most strongly coupled are given, and none that lies nearly as close to the defect's image in the next cell. The values are for one frozen structure, whose spin can be gathered on fewer atoms than ESR finds. A real centre that hops or tunnels between like distortions shows their average, and one on another of the host's sites may differ.", "approximate_point_group": "C3v", "shells": [{"nucleus": "¹H", "count": 1, "role": "the defect's own", "place_Å": "0.18 -0.18 -0.18", "from_the_nearest_atom_with_the_most_spin_Å": 2.04, "neighbours": "1 N at 1.03 Å", "spin_on_each_atom": {"HSE06": 0.082, "DD-PBE0": 0.081, "r²SCAN": 0.061, "PBEsol": 0.052}, "spin_in_its_sphere_in_HSE06": {"s": -0.002, "p": 0.009}, "isotropic_a_MHz": {"HSE06": -2.97, "DD-PBE0": -2.4, "r²SCAN": -0.57, "PBEsol": 2.67}, "axial_b_MHz": {"HSE06": 4.68, "DD-PBE0": 4.59, "r²SCAN": 3.39, "PBEsol": 1.69}, "principal_values_in_HSE06_MHz": [-7.65, -7.65, 6.39], "axis_of_b_in_HSE06": "0.58 -0.58 -0.58"}, {"nucleus": "¹⁴N", "count": 3, "role": "the one with the most spin in HSE06", "place_Å": "-1.19 -0.84 1.19", "neighbours": "3 B at 1.53 Å", "spin_on_each_atom": {"HSE06": 0.694, "DD-PBE0": 0.684, "r²SCAN": 0.623, "PBEsol": 0.507}, "spin_in_its_sphere_in_HSE06": {"s": 0.022, "p": 0.499}, "isotropic_a_MHz": {"HSE06": 12.1, "DD-PBE0": 11.6, "r²SCAN": 17.3, "PBEsol": 7.57}, "core's_part_of_a_in_HSE06_MHz": -12.4, "axial_b_MHz": {"HSE06": 12.3, "DD-PBE0": 12.2, "r²SCAN": 11.2, "PBEsol": 8.76}, "principal_values_in_HSE06_MHz": [36.8, -0.23, -0.2], "axis_of_b_in_HSE06": "0.59 0.56 -0.59", "quadrupole_coupling_eQVzz/h_MHz": {"HSE06": 3.39, "DD-PBE0": 3.3, "r²SCAN": 2.54, "PBEsol": 1.39}, "η_in_HSE06": 0.0}, {"nucleus": "¹¹B", "count": 3, "place_Å": "-1.99 0.19 1.99", "from_the_nearest_atom_with_the_most_spin_Å": 1.53, "neighbours": "4 N at 1.53 to 1.57 Å", "spin_on_each_atom": {"HSE06": -0.005, "DD-PBE0": -0.004, "r²SCAN": -0.007, "PBEsol": 0.0}, "spin_in_its_sphere_in_HSE06": {"s": -0.005, "p": -0.011}, "isotropic_a_MHz": {"HSE06": -7.47, "DD-PBE0": -7.29, "r²SCAN": -8.1, "PBEsol": -4.72}, "core's_part_of_a_in_HSE06_MHz": 0.51, "axial_b_MHz": {"HSE06": 1.08, "DD-PBE0": 1.08, "r²SCAN": 0.95, "PBEsol": 0.77}, "principal_values_in_HSE06_MHz": [-9.01, -8.09, -5.3], "axis_of_b_in_HSE06": "0.61 -0.51 -0.61", "quadrupole_coupling_eQVzz/h_MHz": {"HSE06": 0.36, "DD-PBE0": 0.36, "r²SCAN": 0.36, "PBEsol": 0.33}, "η_in_HSE06": 0.02}, {"nucleus": "¹¹B", "count": 6, "place_Å": "1.64 1.99 0.16", "from_the_nearest_atom_with_the_most_spin_Å": 1.53, "neighbours": "4 N at 1.53 to 1.57 Å", "spin_on_each_atom": {"HSE06": -0.006, "DD-PBE0": -0.006, "r²SCAN": -0.008, "PBEsol": 0.002}, "spin_in_its_sphere_in_HSE06": {"s": -0.005, "p": -0.013}, "isotropic_a_MHz": {"HSE06": -7.11, "DD-PBE0": -6.93, "r²SCAN": -7.7, "PBEsol": -4.38}, "core's_part_of_a_in_HSE06_MHz": 0.64, "axial_b_MHz": {"HSE06": 1.05, "DD-PBE0": 1.04, "r²SCAN": 0.92, "PBEsol": 0.78}, "principal_values_in_HSE06_MHz": [-8.55, -7.78, -5.0], "axis_of_b_in_HSE06": "0.62 0.56 -0.55", "quadrupole_coupling_eQVzz/h_MHz": {"HSE06": 0.29, "DD-PBE0": 0.29, "r²SCAN": 0.28, "PBEsol": 0.28}, "η_in_HSE06": 0.21}, {"nucleus": "¹⁴N", "count": 3, "place_Å": "-2.89 -0.73 2.89", "from_the_nearest_atom_with_the_most_spin_Å": 2.41, "neighbours": "4 B at 1.57 Å", "spin_on_each_atom": {"HSE06": 0.06, "DD-PBE0": 0.061, "r²SCAN": 0.062, "PBEsol": 0.057}, "spin_in_its_sphere_in_HSE06": {"s": 0.004, "p": 0.048}, "isotropic_a_MHz": {"HSE06": 2.62, "DD-PBE0": 2.56, "r²SCAN": 2.97, "PBEsol": 1.9}, "core's_part_of_a_in_HSE06_MHz": -1.22, "axial_b_MHz": {"HSE06": 1.32, "DD-PBE0": 1.32, "r²SCAN": 1.31, "PBEsol": 1.09}, "principal_values_in_HSE06_MHz": [5.25, 1.32, 1.29], "axis_of_b_in_HSE06": "0.68 0.26 -0.68", "quadrupole_coupling_eQVzz/h_MHz": {"HSE06": 0.48, "DD-PBE0": 0.48, "r²SCAN": 0.39, "PBEsol": 0.24}, "η_in_HSE06": 0.12}, {"nucleus": "¹⁴N", "count": 6, "place_Å": "-2.90 1.08 -2.54", "from_the_nearest_atom_with_the_most_spin_Å": 2.41, "neighbours": "4 B at 1.56 to 1.57 Å", "spin_on_each_atom": {"HSE06": 0.054, "DD-PBE0": 0.054, "r²SCAN": 0.054, "PBEsol": 0.052}, "spin_in_its_sphere_in_HSE06": {"s": 0.003, "p": 0.043}, "isotropic_a_MHz": {"HSE06": 2.46, "DD-PBE0": 2.4, "r²SCAN": 2.75, "PBEsol": 1.86}, "core's_part_of_a_in_HSE06_MHz": -1.09, "axial_b_MHz": {"HSE06": 1.17, "DD-PBE0": 1.18, "r²SCAN": 1.12, "PBEsol": 0.95}, "principal_values_in_HSE06_MHz": [4.8, 1.3, 1.27], "axis_of_b_in_HSE06": "0.69 -0.33 0.65", "quadrupole_coupling_eQVzz/h_MHz": {"HSE06": 0.45, "DD-PBE0": 0.45, "r²SCAN": 0.37, "PBEsol": 0.27}, "η_in_HSE06": 0.05}, {"nucleus": "¹⁴N", "count": 1, "place_Å": "0.77 -0.77 -0.77", "from_the_nearest_atom_with_the_most_spin_Å": 2.78, "neighbours": "1 H at 1.03 Å and 3 B at 1.56 Å", "spin_on_each_atom": {"HSE06": 0.067, "DD-PBE0": 0.066, "r²SCAN": 0.055, "PBEsol": 0.035}, "spin_in_its_sphere_in_HSE06": {"s": 0.003, "p": 0.066}, "isotropic_a_MHz": {"HSE06": 1.52, "DD-PBE0": 1.36, "r²SCAN": 0.65, "PBEsol": -0.69}, "core's_part_of_a_in_HSE06_MHz": -1.71, "axial_b_MHz": {"HSE06": 1.53, "DD-PBE0": 1.51, "r²SCAN": 1.16, "PBEsol": 0.54}, "principal_values_in_HSE06_MHz": [4.58, -0.01, -0.01], "axis_of_b_in_HSE06": "0.58 -0.58 -0.58", "quadrupole_coupling_eQVzz/h_MHz": {"HSE06": 1.72, "DD-PBE0": 1.69, "r²SCAN": 1.37, "PBEsol": 0.61}, "η_in_HSE06": 0.0}, {"nucleus": "¹¹B", "count": 3, "place_Å": "1.65 -1.65 0.18", "from_the_nearest_atom_with_the_most_spin_Å": 3.12, "neighbours": "4 N at 1.55 to 1.56 Å", "spin_on_each_atom": {"HSE06": 0.0, "DD-PBE0": 0.0, "r²SCAN": 0.001, "PBEsol": 0.003}, "spin_in_its_sphere_in_HSE06": {"s": -0.001}, "isotropic_a_MHz": {"HSE06": -1.05, "DD-PBE0": -1.04, "r²SCAN": -1.3, "PBEsol": -0.68}, "core's_part_of_a_in_HSE06_MHz": -0.03, "axial_b_MHz": {"HSE06": 0.47, "DD-PBE0": 0.47, "r²SCAN": 0.44, "PBEsol": 0.36}, "principal_values_in_HSE06_MHz": [-1.55, -1.5, -0.1], "axis_of_b_in_HSE06": "0.71 -0.71 -0.02", "quadrupole_coupling_eQVzz/h_MHz": {"HSE06": 0.27, "DD-PBE0": 0.26, "r²SCAN": 0.21, "PBEsol": 0.12}, "η_in_HSE06": 0.36}], "agreement_between_methods": {"about": "Each is against HSE06. The overlap is 1 − Σ|s − s′|/Σ(|s| + |s′|) over all atoms, and is 1 where their spins are the same. The counts and the mean are over the shells above that have a principal value of 5 MHz or more in HSE06, and the mean is of the changes' sizes, in the principal value whose axis lies nearest to that of HSE06's largest. DD-PBE0 has nearly HSE06's share of exact exchange in this host, so their agreement is little test.", "DD-PBE0": {"overlap_of_the_atoms'_spins": 0.99, "shells_with_the_same_sign_of_a": "5 of 5", "same_strongest_shell": true, "mean_change_in_the_largest_principal_value_percent": 3}, "r²SCAN": {"overlap_of_the_atoms'_spins": 0.91, "shells_with_the_same_sign_of_a": "5 of 5", "same_strongest_shell": true, "mean_change_in_the_largest_principal_value_percent": 14}, "PBEsol": {"overlap_of_the_atoms'_spins": 0.79, "shells_with_the_same_sign_of_a": "4 of 5", "same_strongest_shell": true, "mean_change_in_the_largest_principal_value_percent": 47}}, "host_crystal": {"space_group": "F-43m", "primitive_cell_Å": ["1.8049 -1.8049 0.0000", "-1.8049 0.0000 -1.8049", "1.8049 1.8049 0.0000"], "supercell_matrix": [[-3, 0, 3], [-3, 0, -3], [-3, -6, -3]], "nearest_image_Å": 10.8}, "run_times": ["a rough start in PBEsol or PBEsol+U, an HSE06 relaxation, and the couplings in HSE06 and then in the three other methods, in VASP (216 atoms): 2,380 s on 16 vCPUs (Intel Xeon).", "a rough start in PBEsol or PBEsol+U and an HSE06 relaxation of the other state, in VASP (216 atoms): 1,707 s on 16 vCPUs (Intel Xeon)."]}